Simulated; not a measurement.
{"formula": "Cs2PtC2", "space_group": "P-3m1", "property": "point defect", "of": {"defect": "Al on C's site"}, "method": {"name": "HSE06 supercell at one k-point, with the atoms held where r²SCAN left them after a search in PBEsol, and corrected for its size", "program": "VASP 6.6.1, with our DFT code for the band gap and the permittivities, and pydefect 0.10.1 for the correction"}, "notes": ["Charges from +1 to −1 were calculated, in a supercell of 50 atoms whose images lie 11.4 Å apart. There, at one mean-value k-point, away from Γ, VASP relaxed seven defect structures with PBEsol, and then, with r²SCAN, the best at each charge that the defect held. A relaxation stops, often at its first step in the second functional, once it is predicted to gain under 4 meV more in the first or 8 meV in the second, and that gain is counted. One that runs out of steps may have up to 50 meV left. The size correction (after Kumagai and Oba) uses a static permittivity of 7 to 27 by axis.", "Only the nearest neighbours are listed, so longer bonds may be left out.", "The remaining notes are on the crystal's structure and ground state.", "In an intermetallic compound, boride, carbide or silicide of a transition metal, the gap in r²SCAN can be too wide as well as too narrow.", "With spin–orbit coupling a gap in r²SCAN is usually too narrow, so it needn't be nearer the real one than the gap without."], "caution": "Some of these results are doubtful; see the notes after them.", "values": {"host_band_gap_eV": 1.93, "stable_charges": [1, 0, -1], "transition_levels": [{"charges": "+1/0", "above_valence_band_eV": 0.16, "below_conduction_band_eV": 1.77}, {"charges": "0/-1", "above_valence_band_eV": 1.34, "below_conduction_band_eV": 0.59}]}, "structure": {"cell": {"a": 5.69, "c": 5.216}, "sites": [["Cs", "2d", "1/3", "2/3", 0.2757], ["Pt", "1a", 0, 0, 0], ["C", "2c", 0, 0, 0.3786]], "relaxed_in": "r²SCAN", "starting_structure": "a measured one from the Crystallography Open Database"}, "ground_state": {"method": "r²SCAN", "program": "our DFT code", "energy_above_hull_meV_per_atom": 0, "magnetic_order": "none"}, "notes_on_the_results": {"notes": ["VASP then ran HSE06 on three of the defect's structures and on the perfect cell, with the atoms held. Those are the states that were stable in r²SCAN or might become so, and the hybrid hasn't tested any other charge. The valence-band top is the perfect cell's highest level, moved by r²SCAN's step from its k-point to the true top, and the gap of 1.9 eV is HSE06's by our DFT code. These values leave out spin–orbit coupling, which narrows the ground state's gap by 0.41 eV.", "As the Fermi level rises through the gap, the defect's charge goes from +1 to 0, then −1. (+1/0) lies 0.16 eV above the valence-band top and 1.77 eV below the conduction-band bottom. (0/−1) lies 1.34 eV above the valence-band top and 0.59 eV below the conduction-band bottom.", "Counting from the valence-band top, the study from r²SCAN's energies, in the same gap, has (+1/0) at 0.28 eV; (0/−1) at 1.33 eV.", "At a charge of −1, it has 1 C at 1.87 Å, where C had 1 C at 1.27 Å, and lies 0.4 Å off the site, and one C atom has moved 1.5 Å away from the defect's site. At a charge of 0, with one unpaired electron and 77% of the atoms' spin on one Pt and one C, it has 1 C at 1.86 Å, where C had 1 C at 1.27 Å, and lies 0.4 Å off the site, and one C atom has moved 1.4 Å away from the defect's site. At a charge of +1, it has 1 C at 1.87 Å, where C had 1 C at 1.27 Å, and lies 0.4 Å off the site, and one C atom has moved 1.4 Å away from the defect's site.", "At a charge of +1, HSE06 leaves a force of 0.7 eV/Å, net of any in the perfect cell, on an atom, so that state might gain up to some tenths of an eV by relaxing."], "on_the_method": {"known_error": "Only two deep acceptors' levels were checked, which were 0.06 and 0.13 eV deeper than measured."}}, "run_times": {"this_property": ["Our DFT code, r²SCAN single point, 2 runs (5 atoms): 7 s (80 k-points) and 7 s (336 k-points) on 4 vCPUs (AMD EPYC).", "Our DFT code, HSE06 single point with band energies (5 atoms, 5×5×5 k-mesh, bands at 8 k-points): 74 s on 16 vCPUs (Intel Xeon).", "Our DFT code, r²SCAN single point with band energies (5 atoms, 150 k-points, bands at 4 k-points): 7 s on 4 vCPUs (Intel Xeon).", "Our DFT code, r²SCAN DFPT Γ-point phonons, permittivity and Born charges with their ground state (5 atoms, 180 k-points, 9×9×9 k-mesh for the density and further k-points of its own for the field's response): 30 s on 16 vCPUs (AMD EPYC).", "Our DFT code, r²SCAN DFPT Γ-point phonons with their ground state (5 atoms, 750 k-points): 24 s on 16 vCPUs (AMD EPYC).", "pydefect, finite-size charge corrections, 9 runs: 2 to 4 s each on 4 vCPUs, summing to 23 s.", "Its runs, timed or not, include those on the perfect crystal, and the semilocal search for the defect's structures."]}}